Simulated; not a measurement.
{"formula": "K3Eu(PO4)2", "space_group": "P2_1/m", "property": "refractive index and optical absorption", "method": {"name": "r²SCAN by independent particles, moved to HSE06's gap, without excitons, local fields, phonons or spin–orbit coupling", "program": "dft", "known_error": "We have no test on magnets, and in our tests on 54 other crystals with direct gaps over 1.2 eV, it missed the refractive index measured below the gap by 3% on average."}, "notes": ["Spin–orbit coupling, which is left out, splits a partly filled f shell, and may change the gap and this spectrum markedly.", "The onsets share the error of HSE06's gap. We have no test on trivalent europium, whose empty 4f level may set the gap, and in our tests on three chalcogenides of divalent europium, whose gaps start from 4f levels, HSE06 was 1 to 1.5 eV narrower than the measured gap.", "Coordinates of k are in the reciprocal axes of the conventional cell.", "The remaining notes are on the crystal's structure and ground state.", "r²SCAN puts Eu's filled 4f levels too high, which narrows the gap of a compound of divalent Eu or closes it, and its volume can be 5% too small. It also binds trivalent Eu too weakly, by about 0.6 eV for each Eu atom beyond its usual error, in our test against measurement.", "Beside the open 4f shell of trivalent Ce, Eu or Yb, the gap in r²SCAN usually opens at the 4f levels, and was 4 to 8 times too narrow in our tests on five oxides.", "r²SCAN can choose the wrong magnetic order, or give one to a crystal that really has none."], "caution": "Some of these results are doubtful; see the notes after them.", "structure": {"cell": {"a": 7.391, "b": 5.668, "c": 9.479, "beta": 90.76}, "sites": [["K", "2e", 0.0071, 0.25, 0.1907], ["K", "2e", 0.3014, 0.25, 0.9177], ["K", "2e", 0.8632, 0.25, 0.5908], ["Eu", "2e", 0.5076, 0.25, 0.2896], ["P", "2e", 0.3095, 0.25, 0.5727], ["P", "2e", 0.7346, 0.25, 0.9115], ["O", "2e", 0.2154, 0.25, 0.4259], ["O", "2e", 0.5143, 0.25, 0.5455], ["O", "2e", 0.6754, 0.25, 0.0676], ["O", "2e", 0.9401, 0.25, 0.8993], ["O", "4f", 0.2553, 0.028, 0.6569], ["O", "4f", 0.3443, 0.5275, 0.162]], "relaxed_in": "r²SCAN", "starting_structure": "a measured one from the Crystallography Open Database"}, "values": {"refractive_index_at_long_wavelengths": 1.66, "electronic_permittivity": 2.74, "refractive_index_at_589_nm": 1.7, "refractive_index_at_589_nm_by_polarisation": {"at 21° from a": 1.66, "along b": 1.67, "at 20° from c": 1.76}, "birefringence_at_long_wavelengths": 0.057, "birefringence_at_589_nm": 0.093, "abbe_number": 12, "onset_of_direct_absorption_at_1_per_μm_eV": 2.9, "onset_above_band_gap_eV": 0.06, "onset_of_direct_absorption_at_10_per_μm_eV": 3.0, "direct_absorption_at_589_nm_per_μm": 0, "efficiency_of_an_ideal_solar_cell_0.5_μm_thick_by_direct_absorption_percent": 5.8}, "ground_state": {"method": "r²SCAN", "program": "dft", "energy_above_hull_meV_per_atom": 0, "magnetic_order": "ferromagnetic", "kind_of_order_is_decided_in_this_method": false}, "notes_on_the_results": {"notes": ["Every transition is moved up by 2.38 eV, which makes the least direct gap 2.84 eV, as in HSE06. That is also its band gap, to within 0.02 eV.", "The transition across r²SCAN's least direct gap, at the zone-boundary point k = (0.5, 0, 0), is forbidden or nearly so: its Kane energy 2|p|²/m is under 0.01 eV. No transition at that point up to 3.0 eV higher has a mean Kane energy of 1 eV.", "The polarisations' onsets lie close together: their spread, from where one reaches 1 per μm to where all do, is 0.08 eV.", "Up to 10 eV, the mean ε₂, smoothed, has peaks of 0.94 at 3.3 eV, 0.78 at 3.9 eV, 0.24 at 4.9 eV and 1.0 at 9.2 eV.", "Sunlight (AM1.5G) offers 2.9 mA/cm² above the band gap of 2.83 eV, of which a film 500 nm thick on a mirror, with no reflection at its front, absorbs 2.5. With only the radiative loss of a perfect absorber with that gap, a film's efficiency would be 5.8%. That is as uncertain as the absorption near the edge.", "The shift exceeds the gap that it corrects, so the strength of the absorption near the edge is uncertain. Where that absorption is strong, the index is uncertain too, even at long wavelengths. In a magnet one shift for all transitions is crude, and those within an ion's own shell, which colour many such crystals, are missing. r²SCAN misplaces the f levels of Eu, so the transitions from or to them are unreliable.", "The remaining notes are on the crystal's structure and ground state.", "Learned potentials relaxed some other structures of this formula and put them higher, and DFT didn't calculate them, so one may still be lower.", "Its Eu has a moment of about 6 μB, which marks it as trivalent, or nearly so. The real trivalent ion has no moment in its ground state, since its orbital moment, which is left out here, cancels its spin. r²SCAN also puts its one empty majority-spin 4f level at or just above the Fermi level, which closes any real gap or makes it far too narrow.", "The magnetic order is undecided, since the lowest states are too close to rank with confidence."]}, "run_times": {"this_property": ["HSE06 single point with band energies (28 atoms, 18 k-points, bands at 8 k-points, spin-polarised): 90 s on 16 vCPUs (AMD EPYC).", "r²SCAN single point with independent-particle optics, 2 runs (28 atoms, 96 k-points, spin-polarised): 96 s (1 k-point for the optics, 57 empty bands) and 16 min (109 empty bands) on 16 vCPUs (AMD EPYC).", "Together these used 5.0 vCPU-hours."]}}